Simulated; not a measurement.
{"formula": "RbKAgSb", "space_group": "P2_1/m", "property": "effective masses", "method": {"name": "r²SCAN+rVV10 without spin–orbit coupling or phonons, as the bare bands' conductivity masses, averaged over each edge's carriers at 300 K", "program": "The DFT code and BoltzTraP2 26.3.1", "known_error": "We have no test on bands as narrow as its holes', whose masses depend strongly on the functional, and whose real carriers often hop as small polarons, while in our tests the electrons' masses of 12 semiconductors were 8% off HSE06's."}, "notes": ["A carrier's mass is the harmonic mean over directions.", "The distance to the next band is the least at one k-point, among the states within 0.1 eV of the edge.", "Spin–orbit coupling on its heavy atoms can change the masses markedly.", "Coordinates of k are in the reciprocal axes of the conventional cell.", "The remaining notes are on the crystal's structure and ground state.", "The gap in r²SCAN+rVV10 is typically 20 to 30% too narrow, by our tests."], "structure": {"cell": {"a": 6.491, "b": 6.281, "c": 7.081, "beta": 104.07}, "sites": [["Rb", "2e", 0.4553, 0.25, 0.8245], ["K", "2e", 0.8101, 0.25, 0.4958], ["Ag", "2a", 0, 0, 0], ["Sb", "2e", 0.2465, 0.25, 0.2727]], "relaxed_in": "r²SCAN+rVV10", "starting_structure": "a calculated one from the Open Quantum Materials Database"}, "values": {"electron_mass_mₑ": 0.41, "electron_masses_by_direction_mₑ": {"along b": 0.21, "at 11° from [10−1]": 0.71, "at 6° from [101]": 0.87}, "electron_density_of_states_mass_mₑ": 0.49, "effective_density_of_conduction_states_at_300_K_per_cm3": 8.6e+18, "conduction_bottom_at": "Γ", "distance_to_the_next_conduction_band_eV": 0.35, "hole_mass_mₑ": 3.0, "hole_masses_by_direction_mₑ": {"normal to the ab plane": 2.2, "along b": 2.8, "along a": 5.4}, "hole_density_of_states_mass_mₑ": 4.1, "effective_density_of_valence_states_at_300_K_per_cm3": 2.1e+20, "valence_top_at": "zone-boundary point k = (0.5, 0, −0.5)", "distance_to_the_next_valence_band_eV": 0.18}, "ground_state": {"method": "r²SCAN+rVV10", "program": "dft", "energy_above_hull_meV_per_atom": 0, "magnetic_order": "none"}, "run_times": {"this_property": ["r²SCAN+rVV10 single point with band energies, 6 runs (8 atoms, 36 k-points): from 7 s (bands at 146 k-points) to 15 s (bands at 301 k-points) on 16 vCPUs, summing to 58 s.", "BoltzTraP2, band interpolation and Boltzmann transport (8 atoms, 6 bands, 727 irreducible k-points): 32 s on 4 vCPUs (AMD EPYC).", "Together these used 18 vCPU-minutes."]}}